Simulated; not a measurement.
{"case": "As in place of Si at the interface of TiN(111) on 4H-SiC(0001)", "method": "The results below are calculated by density functional theory, and not measured. Each follows the name of its functional. The learned potential PET-MAD relaxed 61 starting structures. From its lowest and displacements of the best, r²SCAN in our DFT code (PAW, 500 eV, Gaussian smearing of 0.1 eV) relaxed 13 to 0.02 eV/Å on a shifted 4×4 k-mesh, and gave the listed sites' values on 8×8. The slab has a dipole correction. Its two ends are held, at the distance that PET-MAD's relaxation or else the clean cell gave, unless r²SCAN's stress across it was over 0.3 GPa and so reset that. HSE06, also in our DFT code, ran on the whole cell at r²SCAN's structures. Its value is its difference from r²SCAN on 5×5, added to r²SCAN's. Taking that on 4×4 instead moves the energies and shifts that are given by up to 0.01 eV. For 3 of HSE06's sites our DFT code warned that a state with a gap or unpaired electrons might lie lower, which wasn't pursued. Band edges are the bulk crystal's in the same functional, placed in the cell by the potential at its atoms. For the lower density, only each region's lowest site, and any undistorted rival of a distorted one, were relaxed again by r²SCAN in a wider cell, with spin where they had it and values on 3×3. The meshes leave a change of under about 0.03 eV between the densities unresolved. A site has spin only where a moment is given. Nothing has spin–orbit coupling.", "check_against_measurements": "Too few measurements were found to check this method on compounds: r²SCAN missed 5 measured shifts of the barrier, all but one by hydrogen at an unknown density, by 0.06 eV (root mean square), against 0.14 eV for guessing no change. At contacts on Si and Ge the same method failed its checks of both segregation energies and shifts. No measurement tested a segregation or partition energy at a contact on a compound, which site is lowest, the barriers themselves, or any value in HSE06 or at the lower density.", "numerical_checks": "In 24 cases at contacts, r²SCAN single points in VASP came within 0.08 eV of our DFT code's for one segregation energy each and any shift, and a finer k-mesh moved those by up to 0.04 eV. A longer search found no lower site for that energy but for a form of Se in Si that only a dense sheet can take. A slab thinner by a fifth moved four dopants' energies at one contact by up to 0.07 eV from the semiconductor's interior and 0.13 eV from the metal's.", "limits": "This is one ordered interface at 0 K, with one dopant atom in each cell. It has no steps, dislocations, vacancies, clusters or second phases, which can dominate a real sample, and nothing tests whether so much of the dopant would dissolve.", "interface": "Calculated figures here are r²SCAN's, unless another method is named. TiN (rock salt, space group Fm-3m, with a = 4.23 Å before straining) is laid with its (111) face on 4H-SiC(0001), and its [−1 0 1] direction along the semiconductor's [1 1 −2 0]. The semiconductor has r²SCAN's own lattice, and the contact is strained to fit it, by +2.8% both along that direction and across it. That leaves it under a mean tension of 10.3 GPa, which a relaxed film lacks. That stress lowers a dopant's energy inside the contact by about 0.32 eV for each 5 Å³ that it adds, and does the opposite for one that shrinks the crystal. This orientation was picked because it fits a small cell, and needn't be the one in which a real film grows. The 4H-SiC ends in a plane of 4 Si. The next plane has 4 N, and the one over it 4 Ti. The bonds from the semiconductor to the contact, up to 1.2 times the sum of the covalent radii, are 4 Si–N of 1.74 Å. The slab has 23 Å of the semiconductor under 17 Å of the contact. The contact's far face is held on the strained crystal's sites, and is bare. Hydrogen closes every bond of the semiconductor's far face. A thick or doped crystal would screen the semiconductor's polarisation, but this slab doesn't, so an electron's energy falls by 0.025 eV for each Å of depth. The learned potential PET-MAD searched over where the contact begins and how the two lie, and r²SCAN relaxed 4 of its lowest structures. The lowest of those was taken, with chemical potentials in the middle of their range. Short anneals with that potential then found no lower arrangement of the same atoms. The search may have missed a lower structure, and kept only abrupt ones, so any mixing or further reaction of the two crystals is left out. The structure wasn't compared with a measured one.", "definitions": "The segregation energy is that of the cell with As on the lowest site found at the interface, less that with it on the lowest found in one side's interior, both in place of Si. It is negative where the dopant prefers the interface, which reaches from about 3.6 Å under the boundary to 3.8 Å over it. The boundary is the height at which 4H-SiC, below, meets TiN. The energies in sites count from that lowest site at the interface. Every cell is neutral and has one dopant, so in an interior too the dopants form a sheet. Its carriers can pass to the other side, 1 to 2 nm away, so that reference isn't a bulk crystal's at a set Fermi level. The shift is the doped cell's barrier for electrons less the clean cell's, from the electrostatic potential at the deep atoms of each side, so that it includes any band bending in the first 1 to 2 nm. The barrier for holes changes by as much the other way. A barrier lies between the Fermi level and a band edge of bulk 4H-SiC, and is negative where the Fermi level is in that band. It wasn't tried in place of C, N or Ti or as an interstitial, where it may lie lower.", "warnings": ["Inside 4H-SiC the dopant trades some charge with TiN, which lowers that reference by an amount that depends on its depth and density.", "Some of these results are doubtful; see the notes after them."], "dopant_density_in_1e14_per_cm2": 3.05, "segregation_energy_eV": {"from the interior of 4H-SiC": {"r2SCAN": -0.7, "HSE06": -0.74}}, "electron_barrier_shift_eV": {"r2SCAN": -1.34, "HSE06": -1.4}, "lowest_site_at_the_interface": {"relaxed_in": "r2SCAN", "place": "the first atomic layer of 4H-SiC", "sort": "in place of Si", "height_over_the_boundary_A": -0.9, "neighbours": "1 N at 1.76 Å and 3 C at 1.93 Å", "replaces_atom": 60}, "barriers_eV": {"r2SCAN": {"clean": {"for electrons": 1.69, "for holes": 0.91}, "doped": {"for electrons": 0.35, "for holes": 2.25}}, "HSE06": {"clean": {"for electrons": 1.76, "for holes": 1.37}, "doped": {"for electrons": 0.36, "for holes": 2.77}}}, "at_a_lower_density_in_r2SCAN": {"dopant_density_in_1e14_per_cm2": 0.76, "segregation_energy_eV": {"from the interior of 4H-SiC": -0.46}, "electron_barrier_shift_eV": -0.35, "neighbours_at_the_interface": "1 N at 1.78 Å and 3 C at 1.92 Å"}, "sites": [{"relaxed_in": "r2SCAN", "place": "the interior of 4H-SiC", "sort": "in place of Si", "height_over_the_boundary_A": -13.5, "neighbours": "4 C at 1.93 to 1.94 Å", "replaces_atom": 38, "counts_as_the_interface": false, "energy_eV": {"r2SCAN": 0.72}, "raises_the_upper_ends_levels_against_the_lowers_by_eV": {"r2SCAN": 1.36}}, {"relaxed_in": "r2SCAN", "place": "the interior of 4H-SiC", "sort": "in place of Si", "height_over_the_boundary_A": -11.0, "neighbours": "4 C at 1.93 to 1.94 Å", "replaces_atom": 40, "counts_as_the_interface": false, "energy_eV": {"r2SCAN": 0.7, "HSE06": 0.74}, "raises_the_upper_ends_levels_against_the_lowers_by_eV": {"r2SCAN": 1.39}}, {"relaxed_in": "r2SCAN", "place": "the fifth atomic layer of 4H-SiC", "sort": "in place of Si", "height_over_the_boundary_A": -5.9, "neighbours": "4 C at 1.93 to 1.94 Å", "replaces_atom": 56, "counts_as_the_interface": false, "energy_eV": {"r2SCAN": 0.42}, "raises_the_upper_ends_levels_against_the_lowers_by_eV": {"r2SCAN": 1.35}}, {"relaxed_in": "r2SCAN", "place": "the third atomic layer of 4H-SiC", "sort": "in place of Si", "height_over_the_boundary_A": -3.4, "neighbours": "4 C at 1.91 to 1.94 Å", "replaces_atom": 58, "counts_as_the_interface": true, "energy_eV": {"r2SCAN": 0.06, "HSE06": 0.1}, "electron_barrier_shift_eV": {"r2SCAN": -1.4, "HSE06": -1.46}}, {"relaxed_in": "r2SCAN", "place": "the first atomic layer of 4H-SiC", "sort": "in place of Si", "height_over_the_boundary_A": -0.9, "neighbours": "1 N at 1.76 Å and 3 C at 1.93 Å", "replaces_atom": 60, "counts_as_the_interface": true, "energy_eV": {"r2SCAN": 0.0, "HSE06": 0.0}, "electron_barrier_shift_eV": {"r2SCAN": -1.34, "HSE06": -1.4}}], "change_in_an_electrons_potential_energy": {"about": "In r²SCAN, with the dopant on that lowest site: the median over the other atoms in slices of 4 Å, against the deep atoms of 4H-SiC.", "height_over_the_boundary_A": [-24, -22, -18, -15, -10, -5, -2, 2, 6, 10, 14, 17], "eV": [0.01, 0.01, 0.01, -0.01, -0.04, -0.06, -0.07, 1.24, 1.33, 1.34, 1.34, 1.34]}, "structures": {"about": "Cartesian positions in Å, both relaxed in r²SCAN. The doped one has the lowest site at the interface, and began from PET-MAD's relaxed structure. Atoms count from 1.", "cell": [[6.1552, 0.0, 0.0], [-3.0776, 5.3306, 0.0], [0.0, 0.0, 55.9208]], "boundary_z": 31.73, "held_atoms": [1, 2, 9, 10, 17, 18, 25, 26, 33, 34, 35, 36, 122, 123, 129, 130, 136, 137, 143, 144], "clean": ["C 6.137 0.005 7.600", "Si 1.521 4.447 8.190", "C 1.520 4.447 10.075", "Si -0.019 3.559 10.710", "C -0.019 3.559 12.601", "Si 1.519 4.447 13.229", "C 1.519 4.448 15.113", "Si 6.135 0.005 15.748", "C 4.598 2.671 7.600", "Si 3.059 1.782 8.190", "C 3.059 1.782 10.075", "Si 1.520 0.894 10.710", "C 1.520 0.894 12.601", "Si 3.058 1.782 13.229", "C 3.058 1.782 15.113", "Si 4.596 2.671 15.748", "C 3.059 0.005 7.600", "Si -1.557 4.447 8.190", "C -1.557 4.447 10.075", "Si 3.059 3.559 10.710", "C 3.058 3.559 12.601", "Si -1.558 4.447 13.229", "C -1.559 4.448 15.113", "Si 3.058 0.005 15.748", "C 1.521 2.671 7.600", "Si -0.018 1.782 8.190", "C -0.019 1.782 10.075", "Si 4.598 0.894 10.710", "C 4.597 0.894 12.601", "Si -0.019 1.782 13.229", "C -0.020 1.782 15.113", "Si 1.519 2.671 15.748", "H 6.137 0.005 6.500", "H 4.598 2.671 6.500", "H 3.059 0.005 6.500", "H 1.521 2.671 6.500", "C 6.135 0.006 17.639", "Si 1.518 4.448 18.267", "C 1.518 4.448 20.151", "Si -0.021 3.559 20.786", "C 4.596 2.671 17.639", "Si 3.057 1.782 18.267", "C 3.057 1.782 20.151", "Si 1.518 0.894 20.786", "C 3.057 0.006 17.639", "Si -1.559 4.448 18.267", "C -1.560 4.448 20.151", "Si 3.056 3.559 20.786", "C 1.518 2.671 17.639", "Si -0.021 1.782 18.267", "C -0.021 1.782 20.151", "Si 4.595 0.894 20.786", "C -0.022 3.559 22.677", "Si 1.517 4.448 23.305", "C 1.517 4.448 25.190", "Si 6.133 0.006 25.824", "C 6.132 0.006 27.715", "Si 1.516 4.448 28.343", "C 1.515 4.448 30.231", "Si -0.024 3.560 30.852", "C 4.595 0.894 22.677", "Si -0.022 1.782 23.305", "C -0.022 1.782 25.190", "Si 1.516 2.671 25.824", "C 1.516 2.671 27.715", "Si -0.023 1.782 28.343", "C -0.024 1.783 30.231", "Si 4.592 0.894 30.852", "N 1.515 0.894 32.596", "Ti 4.602 2.665 33.659", "N -0.021 1.781 34.875", "Ti 3.051 3.561 36.077", "N 4.598 2.668 37.286", "N 3.054 3.559 32.596", "Ti 3.063 0.000 33.658", "N 1.518 4.446 34.875", "Ti 1.512 0.896 36.078", "N 3.059 0.002 37.286", "C 3.056 3.559 22.677", "Si -1.561 4.448 23.305", "C -1.561 4.448 25.190", "Si 3.055 0.006 25.824", "C 3.055 0.006 27.715", "Si -1.562 4.448 28.343", "C -1.563 4.448 30.231", "Si 3.054 3.560 30.852", "C 1.517 0.894 22.677", "Si 3.056 1.782 23.305", "C 3.055 1.782 25.190", "Si 4.594 2.671 25.824", "C 4.593 2.671 27.715", "Si 3.055 1.782 28.343", "C 3.054 1.783 30.231", "Si 1.515 0.894 30.852", "N 4.593 0.894 32.596", "Ti 1.524 2.666 33.659", "N 3.057 1.781 34.875", "Ti -0.027 3.561 36.078", "N 1.520 2.668 37.286", "N -0.023 3.559 32.596", "Ti 6.141 0.000 33.659", "N -1.560 4.446 34.875", "Ti 4.589 0.895 36.077", "N 6.136 0.002 37.286", "Ti 3.063 1.777 38.473", "N 4.599 0.890 39.678", "Ti 1.517 2.669 40.882", "Ti 1.524 4.442 38.473", "N 3.060 3.555 39.678", "Ti 3.056 0.003 40.882", "Ti -0.015 1.777 38.473", "N 1.521 0.890 39.678", "Ti 4.595 2.669 40.882", "Ti -1.554 4.442 38.473", "N -0.017 3.555 39.678", "Ti 6.134 0.003 40.882", "N 3.059 1.778 42.073", "Ti -0.010 3.550 43.275", "N 1.521 2.666 44.483", "Ti -1.568 4.449 45.692", "N -0.014 3.552 46.840", "Ti 3.063 5.329 48.221", "N -1.553 4.441 49.421", "N 1.521 4.444 42.073", "Ti 1.529 0.885 43.275", "N 3.060 0.001 44.483", "Ti -0.029 1.784 45.692", "N 1.525 0.887 46.840", "Ti 4.602 2.664 48.221", "N -0.014 1.775 49.421", "N -0.018 1.778 42.073", "Ti 3.068 3.550 43.275", "N 4.599 2.666 44.483", "Ti 1.510 4.449 45.692", "N 3.064 3.552 46.840", "Ti -0.015 5.329 48.221", "N 1.524 4.441 49.421", "N -1.557 4.444 42.073", "Ti 4.607 0.885 43.275", "N 6.138 0.001 44.483", "Ti 3.049 1.784 45.692", "N 4.603 0.887 46.840", "Ti 1.524 2.664 48.221", "N 3.063 1.775 49.421"], "doped": ["C 6.137 0.005 7.556", "Si 1.521 4.447 8.146", "C 1.520 4.447 10.032", "Si -0.019 3.559 10.667", "C -0.019 3.559 12.559", "Si 1.520 4.448 13.187", "C 1.519 4.448 15.073", "Si 6.135 0.006 15.708", "C 4.598 2.671 7.556", "Si 3.059 1.782 8.146", "C 3.059 1.782 10.032", "Si 1.520 0.893 10.667", "C 1.520 0.894 12.559", "Si 3.058 1.782 13.187", "C 3.058 1.783 15.073", "Si 4.596 2.671 15.708", "C 3.059 0.005 7.556", "Si -1.557 4.447 8.146", "C -1.557 4.447 10.032", "Si 3.059 3.559 10.667", "C 3.059 3.559 12.559", "Si -1.558 4.448 13.187", "C -1.559 4.448 15.073", "Si 3.058 0.006 15.708", "C 1.521 2.671 7.556", "Si -0.018 1.782 8.146", "C -0.019 1.782 10.032", "Si 4.598 0.893 10.667", "C 4.597 0.894 12.559", "Si -0.019 1.782 13.187", "C -0.020 1.783 15.073", "Si 1.519 2.671 15.708", "H 6.137 0.005 6.456", "H 4.598 2.671 6.456", "H 3.059 0.005 6.456", "H 1.521 2.671 6.456", "C 6.134 0.006 17.600", "Si 1.518 4.448 18.227", "C 1.518 4.448 20.112", "Si -0.021 3.560 20.747", "C 4.596 2.671 17.600", "Si 3.057 1.783 18.227", "C 3.056 1.783 20.112", "Si 1.517 0.894 20.747", "C 3.057 0.006 17.600", "Si -1.560 4.448 18.227", "C -1.560 4.448 20.112", "Si 3.056 3.560 20.747", "C 1.518 2.671 17.600", "Si -0.021 1.783 18.227", "C -0.021 1.783 20.112", "Si 4.595 0.894 20.747", "C -0.022 3.560 22.638", "Si 1.517 4.448 23.265", "C 1.516 4.448 25.150", "Si 6.133 0.006 25.780", "C 6.132 0.005 27.673", "Si 1.518 4.448 28.294", "C 1.548 4.466 30.181", "As -0.023 3.559 30.847", "C 4.594 0.894 22.638", "Si -0.022 1.783 23.265", "C -0.023 1.783 25.150", "Si 1.517 2.670 25.786", "C 1.517 2.670 27.677", "Si -0.023 1.780 28.294", "C -0.023 1.744 30.181", "Si 4.578 0.903 30.883", "N 1.516 0.891 32.578", "Ti 4.583 2.653 33.703", "N -0.019 1.776 34.879", "Ti 3.055 3.556 36.069", "N 4.601 2.665 37.291", "N 3.056 3.557 32.578", "Ti 3.062 0.021 33.706", "N 1.521 4.444 34.879", "Ti 1.516 0.891 36.069", "N 3.061 -0.001 37.291", "C 3.056 3.560 22.638", "Si -1.561 4.448 23.265", "C -1.561 4.448 25.150", "Si 3.055 0.007 25.786", "C 3.055 0.006 27.677", "Si -1.563 4.448 28.294", "C -1.595 4.466 30.181", "Si 3.054 3.540 30.883", "C 1.517 0.894 22.638", "Si 3.056 1.783 23.266", "C 3.055 1.782 25.150", "Si 4.593 2.670 25.786", "C 4.592 2.670 27.677", "Si 3.054 1.782 28.325", "C 3.055 1.782 30.200", "Si 1.531 0.902 30.883", "N 4.595 0.891 32.579", "Ti 1.540 2.653 33.702", "N 3.058 1.778 34.885", "Ti -0.025 3.558 36.071", "N 1.520 2.666 37.291", "N -0.021 3.555 32.604", "Ti 6.141 -0.002 33.690", "N -1.561 4.444 34.879", "Ti 4.593 0.892 36.070", "N 6.138 -0.001 37.291", "Ti 3.063 1.774 38.481", "N 4.600 0.887 39.680", "Ti 1.521 2.665 40.882", "Ti 1.522 4.441 38.485", "N 3.061 3.553 39.680", "Ti 3.060 0.000 40.882", "Ti -0.016 1.777 38.484", "N 1.522 0.887 39.681", "Ti 4.599 2.664 40.882", "Ti -1.554 4.440 38.484", "N -0.017 3.553 39.681", "Ti 6.137 -0.001 40.884", "N 3.059 1.777 42.076", "Ti -0.011 3.550 43.278", "N 1.522 2.663 44.484", "Ti -1.568 4.448 45.694", "N -0.014 3.550 46.842", "Ti 3.063 5.329 48.221", "N -1.553 4.441 49.421", "N 1.521 4.442 42.077", "Ti 1.528 0.885 43.278", "N 3.061 -0.002 44.485", "Ti -0.029 1.782 45.693", "N 1.525 0.884 46.842", "Ti 4.602 2.664 48.221", "N -0.014 1.775 49.421", "N -0.018 1.777 42.077", "Ti 3.066 3.549 43.279", "N 4.600 2.664 44.485", "Ti 1.510 4.448 45.693", "N 3.064 3.551 46.842", "Ti -0.015 5.329 48.221", "N 1.524 4.441 49.421", "N -1.557 4.442 42.077", "Ti 4.606 0.884 43.278", "N 6.138 -0.002 44.485", "Ti 3.048 1.782 45.693", "N 4.603 0.885 46.841", "Ti 1.524 2.664 48.221", "N 3.063 1.775 49.421"]}, "notes_on_the_results": {"warnings": ["The built-in field brings a band edge of 4H-SiC to r²SCAN's Fermi level deep in the doped slab, where carriers limit the shift.", "The clean cell has a built-in field, so its band edges are followed to the boundary, and in r²SCAN its barriers change by 0.02 eV for each Å by which that is placed differently.", "In r²SCAN a site about halfway to the interior of 4H-SiC differs from the like site there by −0.28 eV, so that reference depends on its depth or its neighbours.", "In r²SCAN the segregation energy from 4H-SiC changes by +0.24 eV at the lower density, so the main value isn't a lone dopant's."]}, "run_times": ["r²SCAN relaxation in our DFT code, 14 runs (144 atoms): 195 to 556 s each on 16 vCPUs (AMD EPYC).", "search of the dopant's sites with the learned potential PET-MAD (144 atoms): 129 s on 16 vCPUs (Intel Xeon).", "r²SCAN single point in our DFT code, 18 runs (144 atoms): 104 to 556 s each on 16 vCPUs (AMD EPYC).", "HSE06 single point in our DFT code, 8 runs (144 atoms): 301 to 550 s each on 32 vCPUs (AMD EPYC).", "r²SCAN relaxation in our DFT code, 3 runs (576 atoms): 274 to 1,141 s each on 32 vCPUs (AMD EPYC).", "r²SCAN single point in our DFT code, 3 runs (576 atoms): 286 to 1,202 s each on 32 vCPUs (AMD EPYC).", "r²SCAN band edges of a bulk crystal in our DFT code, 2 runs (8 atoms): 7 s each on 16 vCPUs (AMD EPYC).", "HSE06 band edges of a bulk crystal in our DFT code (8 atoms): 13 s on 16 vCPUs (AMD EPYC)."]}